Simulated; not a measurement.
{"formula": "LaYCo2Ge2C", "space_group": "Cm", "property": "magnetic ground state among collinear orders", "method": {"name": "r²SCAN", "program": "dft", "known_error": "On metals of V to Ni other than oxides and halides in our tests, it told rightly whether a magnet has a net moment or is an antiferromagnet in 82 of 96, made strong magnets' net moments 14% too large on average, and gave moments to 13 of 22 that have no magnetic order. Its competing phases and elements may have used any of our builds. Put on one zero, their energies agreed within 0.13 meV per atom in nine of ten, but about one magnetic run in fifty ended in another state."}, "notes": ["The moments are spins alone, and a site's is that within a sphere whose radius is about 0.4 of its atom's shortest bond.", "A label such as Co1 counts that element's sites, in the structure's order.", "r²SCAN puts the magnetic metals Cr, Fe and Co too low in energy beside many of their compounds, so one that has been made can seem unstable, most of all where that element is among its competing phases.", "Plain r²SCAN's moments in the antiferromagnetic metals that we tested were about right where the measured ones are large, but 1 to 2 μB too high where those are about 2 μB or less. Plain r²SCAN also gives moments, small or large, to many metals that have no magnetic order."], "caution": "Some of these results are doubtful; see the notes after them.", "structure": {"cell": {"a": 10.994, "b": 4.021, "c": 7.031, "beta": 129.07}, "sites": [["La", "2a", 0, 0, 0], ["Y", "2a", 0.1159, 0, 0.5907], ["Co", "2a", 0.3739, 0, 0.2235], ["Co", "2a", 0.7489, 0, 0.3805], ["Ge", "2a", 0.3888, 0, 0.5754], ["Ge", "2a", 0.7295, 0, 0.0178], ["C", "2a", 0.5654, 0, 0.3165]], "relaxed_in": "r²SCAN", "starting_structure": "a calculated one from the Open Quantum Materials Database"}, "values": {"magnetic_order": "antiferromagnetic", "kind_of_order_is_decided_in_this_method": true, "net_moment_μB_per_formula_unit": 0.0, "site_moments_μB": {"Co1": [0.83, -0.83], "Co2": [0.8, -0.8]}, "list_of_orders": [{"order": "the ground state's order (spins opposed in half of the Co1–Co2 pairs at 3.01 Å, all at 3.51 Å, half at 5.53 Å and all at 5.58 Å)", "energy_meV_per_magnetic_atom": -26}, {"order": "spins opposed in none of the Co1–Co2 pairs at 3.01 Å, all at 3.51 Å, all at 5.53 Å and none at 5.58 Å", "energy_meV_per_magnetic_atom": -23}, {"order": "spins opposed in half of the Co1–Co2 pairs at 3.01 Å, all at 3.51 Å, half at 5.53 Å and none at 5.58 Å", "energy_meV_per_magnetic_atom": -22}, {"order": "spins opposed in none of the Co1–Co2 pairs at 3.01 Å, all at 3.51 Å, none at 5.53 Å and all at 5.58 Å", "energy_meV_per_magnetic_atom": -16.1}, {"order": "parallel spins (0.4 μB on Co)", "energy_meV_per_magnetic_atom": 0}]}, "ground_state": {"method": "r²SCAN", "program": "dft", "energy_above_hull_meV_per_atom": 23}, "notes_on_the_results": {"notes": ["By their coarse meshes of k-points, the list's energies can be several meV off.", "Spins are opposed in half of the Co1–Co2 pairs at 3.01 Å and in all at 3.53 Å. The spins form (111) layers 1.3 to 1.4 Å apart, two up and two down.", "This is the lowest state found from 15 collinear starts. The list's distances and energies, per Co, are from rougher runs with fewer k-points, on the structure relaxed from parallel spins. With the two compared states relaxed and with the full k-points, this state lies 28 meV per Co below parallel spins. The list leaves out further states, from −0.4 up."]}}